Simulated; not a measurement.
{"formula": "MgV4O8", "space_group": "Pm", "property": "electric field gradients and quadrupole couplings", "method": {"name": "r²SCAN+U (U = 1 eV on V)", "program": "dft", "known_error": "In our tests on 74 crystals, none a known magnet or with a U, 83 quadrupole couplings lay typically 10% from the measured ones, but small ones can be far off, and in four salts with nearly degenerate d orbitals Fe's Mössbauer splittings were mostly 1.6 to 3 times too large."}, "notes": ["The gradients are for atoms at rest. Vzz is the tensor's principal value of largest size. A coupling is the size of eQVzz/h, for the isotope's tabulated quadrupole moment Q (Stone, IAEA, INDC(NDS)-0833, 2021). A site's number counts its element's sites in the structure's order.", "The gradients are those of the magnetic state, whose order, uneven filling of the orbitals or slight distortion can give a site a gradient or an asymmetry that the structure's symmetry forbids. Where it makes a site's atoms differ, the largest is given. An NQR line leaves out the hyperfine field of that order, which would split it.", "The remaining notes are on the crystal's structure and ground state.", "In our tests on oxides, the gap in r²SCAN with a U missed measured ones by 0.5 eV on average, and was about as often too wide as too narrow.", "r²SCAN+U can choose the wrong magnetic order, or give one to a crystal that really has none."], "caution": "The crystal's structure or ground state is in some doubt; see the notes after the results.", "values": {"sites": {"Mg": {"Vzz_1e21_V_per_m2": -1.95, "asymmetry": 0.41, "isotope": "25Mg", "quadrupole_coupling_size_MHz": 9.39, "highest_NQR_line_MHz": 2.73}, "V1": {"Vzz_1e21_V_per_m2": 3.2, "asymmetry": 0.08, "Vzz_axis": "towards a neighbouring O", "isotope": "51V", "quadrupole_coupling_size_MHz": 4.02, "highest_NQR_line_MHz": 0.862}, "V2": {"Vzz_1e21_V_per_m2": 1.96, "asymmetry": 0.65, "Vzz_axis": "towards a neighbouring O", "isotope": "51V", "quadrupole_coupling_size_MHz": 2.47, "highest_NQR_line_MHz": 0.505}, "V3": {"Vzz_1e21_V_per_m2": 8.8, "asymmetry": 0.51, "Vzz_axis": "at 68° to its shortest bond (to O)", "isotope": "51V", "quadrupole_coupling_size_MHz": 11.1, "highest_NQR_line_MHz": 2.31}, "V4": {"Vzz_1e21_V_per_m2": 5.51, "asymmetry": 0.62, "Vzz_axis": "at 63° to its shortest bond (to O)", "isotope": "51V", "quadrupole_coupling_size_MHz": 6.93, "highest_NQR_line_MHz": 1.43}, "O1": {"Vzz_1e21_V_per_m2": -2.54, "asymmetry": 0.55, "isotope": "17O", "quadrupole_coupling_size_MHz": 1.57, "highest_NQR_line_MHz": 0.448}, "O2": {"Vzz_1e21_V_per_m2": 1.53, "asymmetry": 0.29, "isotope": "17O", "quadrupole_coupling_size_MHz": 0.945, "highest_NQR_line_MHz": 0.279}, "O3": {"Vzz_1e21_V_per_m2": -1.75, "asymmetry": 0.59, "isotope": "17O", "quadrupole_coupling_size_MHz": 1.09, "highest_NQR_line_MHz": 0.308}, "O4": {"Vzz_1e21_V_per_m2": -2.01, "asymmetry": 0.01, "isotope": "17O", "quadrupole_coupling_size_MHz": 1.24, "highest_NQR_line_MHz": 0.373}, "O5": {"Vzz_1e21_V_per_m2": -1.92, "asymmetry": 0.1, "isotope": "17O", "quadrupole_coupling_size_MHz": 1.19, "highest_NQR_line_MHz": 0.355}, "O6": {"Vzz_1e21_V_per_m2": -1.67, "asymmetry": 0.75, "isotope": "17O", "quadrupole_coupling_size_MHz": 1.03, "highest_NQR_line_MHz": 0.285}, "O7": {"Vzz_1e21_V_per_m2": -1.79, "asymmetry": 0.1, "isotope": "17O", "quadrupole_coupling_size_MHz": 1.11, "highest_NQR_line_MHz": 0.332}, "O8": {"Vzz_1e21_V_per_m2": -2.5, "asymmetry": 0.38, "isotope": "17O", "quadrupole_coupling_size_MHz": 1.55, "highest_NQR_line_MHz": 0.452}}}, "structure": {"cell": {"a": 5.036, "b": 2.991, "c": 9.133, "beta": 90.82}, "sites": [["Mg", "1a", 0, 0, 0], ["V", "1a", 0.0051, 0, 0.3046], ["V", "1a", 0.3922, 0, 0.7728], ["V", "1b", 0.4929, 0.5, 0.0739], ["V", "1b", 0.8891, 0.5, 0.5658], ["O", "1a", 0.0857, 0, 0.6673], ["O", "1a", 0.2992, 0, 0.1643], ["O", "1a", 0.6301, 0, 0.9421], ["O", "1a", 0.7481, 0, 0.4403], ["O", "1b", 0.1503, 0.5, 0.4063], ["O", "1b", 0.2148, 0.5, 0.9089], ["O", "1b", 0.5697, 0.5, 0.6883], ["O", "1b", 0.8541, 0.5, 0.1653]], "relaxed_in": "r²SCAN+U (U = 1 eV on V)", "starting_structure": "a calculated one from the Materials Project"}, "ground_state": {"method": "r²SCAN+U", "program": "dft", "energy_above_hull_meV_per_atom": 82, "magnetic_order": "ferromagnetic"}, "notes_on_the_results": {"notes": ["By Löwdin's projections, V1's d orbitals hold 3.18 electrons, and dxy + dx²−y² − (dxz + dyz)/2 − dz² is +0.52, with z along the axis of Vzz; V3's d orbitals hold 3.27 electrons, and dxy + dx²−y² − (dxz + dyz)/2 − dz² is +0.46, with z along the axis of Vzz; V4's d orbitals hold 3.24 electrons, and dxy + dx²−y² − (dxz + dyz)/2 − dz² is +0.34, with z along the axis of Vzz. These counts move charge from anions to cations, so they compare only between sites with like neighbours, and to about 0.03 electron. A positive imbalance makes Vzz more positive, but uneven p orbitals, which aren't counted, often outweigh it.", "The remaining notes are on the crystal's structure and ground state.", "The crystal's relaxation began in space group P1 with 13 atoms in the primitive cell, and ended within 0.03 Å of the higher symmetry of space group Pm.", "Another structure of this formula, one from the Materials Project in space group C2/m, lies 15 meV per atom below the crystal.", "The electrons with a U may settle in several states, and this is the lowest that a search found in this cell."]}, "run_times": {"this_property": ["r²SCAN+U single point with electric field gradients (13 atoms, 256 k-points, spin-polarised): 51 s on 16 vCPUs (AMD EPYC).", "r²SCAN+U single point (13 atoms, 256 k-points, spin-polarised): 72 s on 16 vCPUs (AMD EPYC).", "Together these used 33 vCPU-minutes."]}}